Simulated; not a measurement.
{"formula": "ScZr2P3", "space_group": "Pnma", "property": "orbital make-up of the electronic states", "method": {"name": "r²SCAN, with Löwdin's projections of the states", "program": "our DFT code", "known_error": "In our tests on 61 crystals, our DFT code and VASP agreed within 0.05 eV on a centre and 1 point on a share nine times in ten, but another choice of orbitals often changes a share by 10 to 60% of itself, and typically moves a centre by 0.1 eV, or by 0.3 for an early metal's d and 0.7 for a metal's p."}, "notes": ["Our DFT code projects the states on free atoms' orbitals, made orthogonal by Löwdin's method, and our own script averages over energy, so counts and shares are approximate.", "A shell's centre is the mean energy of the middle 80% of its filled states, over all its element's atoms, and its marks are the means around their 10% and 90% points. Its count includes its share of the bonds, so a formally empty shell has one too.", "Energies are from the Fermi level, and states are counted down to −17 eV. A shell may have gaps between its marks, so its centre is a mean and needn't be a level. Weight in a distant band can pull a mark far out, and the centre too.", "Densities of states are of both spins, and are converged to about 5%, except beside narrow peaks and in dips. Those at the Fermi level are averaged over about 0.1 eV, so beside a steep edge they take in its tail.", "The rest of the states lies in shells that aren't named, such as most elements' outer s, or in no orbital, as between the atoms. Most metals' empty p shells aren't projected on, so their neighbours' counts and shares take in part of that weight.", "The d shell of Sc is wide enough to take in part of the neighbours' states, so its weight in the filled states and at the Fermi level can be too high."], "values": {"filled_shells": {"Sc 3d": {"electrons_per_atom": 1.9, "centre_eV": -3.28, "lower_mark_eV": null, "upper_mark_eV": -0.7}, "Zr 4d": {"electrons_per_atom": 3.0, "centre_eV": null, "lower_mark_eV": null, "upper_mark_eV": -0.6}, "P 3p": {"electrons_per_atom": 3.9, "centre_eV": -3.87, "lower_mark_eV": -5.4, "upper_mark_eV": -2.3}}, "states_at_the_fermi_level_per_eV_per_atom": 0.37, "mean_states_per_eV_per_atom_in_ranges_from_the_fermi_level": {"−1.5 to 0 eV": 0.22, "−0.3 to 0 eV": 0.34, "0 to 0.3 eV": 0.44, "0 to 1.5 eV": 0.61}, "shares_at_the_fermi_level_percent": {"Zr 4d": 59, "Sc 3d": 20, "P 3p": 15, "the rest": 7}, "states_at_the_fermi_level_per_eV_per_atom_of_its_element": {"Sc 3d": 0.43, "Zr 4d": 0.65, "P 3p": 0.11}}, "structure": {"cell": {"a": 7.487, "b": 5.298, "c": 11.223}, "sites": [["Sc", "4c", 0.1251, 0.25, 0.0825], ["Zr", "4c", 0.1239, 0.25, 0.7504], ["Zr", "4c", 0.1247, 0.25, 0.4172], ["P", "4c", 0.3737, 0.25, 0.9173], ["P", "4c", 0.3748, 0.25, 0.2499], ["P", "4c", 0.3751, 0.25, 0.583]], "relaxed_in": "r²SCAN", "starting_structure": "a calculated one from the Alexandria database"}, "ground_state": {"method": "r²SCAN", "program": "our DFT code", "energy_above_hull_meV_per_atom": 17, "magnetic_order": "none"}, "notes_on_the_results": {"notes": ["Part of Zr 4d lies far down, among the s bands, which pull its lower mark down to −8.6 eV, and can pull its centre too, which comes out at −3.63 eV, so neither is given as a value.", "Part of Sc 3d lies far down, among the s bands, which pull its lower mark down to −8.2 eV, so that isn't given as a value.", "Within 1.5 eV of the Fermi level the density of states, per eV and atom and averaged over about 0.1 eV, is highest (0.90) at the upper end of that range. Within 1.5 eV of the Fermi level it is lowest (0.12) at the lower end of that range."]}, "run_times": {"this_property": ["Our DFT code, r²SCAN single point with density of states (24 atoms, 140 k-points, 702-point k-mesh for the density of states): 50 s on 16 vCPUs (AMD EPYC)."]}}